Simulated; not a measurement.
{"formula": "C16H13N3O5", "space_group": "P2_1", "property": "refractive index and optical absorption", "method": {"name": "r²SCAN+rVV10 by independent particles, moved to HSE06's gap, without excitons, local fields, phonons or spin–orbit coupling", "program": "dft", "known_error": "In our tests on three crystals of molecules or rare-gas atoms the refractive index was 6 to 9% too high, partly because their relaxed cells are denser than the measured ones."}, "notes": ["Local fields, which are strong in a molecule or a molecular ion, would lower the index most along its bonds, and can halve the birefringence, though they hardly changed a carbonate's.", "The onsets rest on HSE06's gap, which is too narrow in such crystals, and leave out excitons, which lower a real edge and so take back much of that error, or reverse it. In our two tests, that gap lay 0.3 and 0.4 eV above the measured edge of absorption.", "Coordinates of k are in the reciprocal axes of the conventional cell.", "The remaining notes are on the crystal's structure and ground state.", "In a crystal of molecules, the gap in r²SCAN+rVV10 was typically 35 to 45% narrower than by G₀W₀ in our tests."], "values": {"refractive_index_at_long_wavelengths": 1.83, "electronic_permittivity": 3.35, "refractive_index_at_589_nm": 1.91, "refractive_index_at_589_nm_by_polarisation": {"nearly perpendicular to the bc plane": 1.69, "along b": 1.97, "at 3° from c": 2.05}, "birefringence_at_long_wavelengths": 0.304, "birefringence_at_589_nm": 0.355, "abbe_number": 12, "onset_of_direct_absorption_at_1_per_μm_eV": 3.1, "onset_above_band_gap_eV": 0.03, "onset_of_direct_absorption_at_10_per_μm_eV": 3.48, "direct_absorption_at_589_nm_per_μm": 0, "efficiency_of_an_ideal_solar_cell_0.5_μm_thick_by_direct_absorption_percent": 3.3}, "structure": {"cell": {"a": 7.067, "b": 9.24, "c": 10.777, "beta": 91.15}, "sites": [["C", "2a", 0.0401, 0, 0.363], ["C", "2a", 0.0561, 0.6272, 0.6995], ["C", "2a", 0.0732, 0.6381, 0.8286], ["C", "2a", 0.1311, 0.7385, 0.628], ["C", "2a", 0.1627, 0.756, 0.8845], ["C", "2a", 0.2214, 0.8566, 0.6835], ["C", "2a", 0.2329, 0.9575, 0.3124], ["C", "2a", 0.2377, 0.8659, 0.8119], ["C", "2a", 0.2375, 0.4294, 0.191], ["C", "2a", 0.2646, 0.4109, 0.0644], ["C", "2a", 0.2872, 0.3223, 0.274], ["C", "2a", 0.34, 0.2836, 0.0247], ["C", "2a", 0.3815, 0.1631, 0.1064], ["C", "2a", 0.3904, 0.0733, 0.3222], ["C", "2a", 0.4155, 0.1272, 0.4477], ["C", "2a", 0.4269, 0.1691, 0.5533], ["H", "2a", 0.0127, 0.5539, 0.8859], ["H", "2a", 0.0509, 0.4044, 0.6474], ["H", "2a", 0.0526, 0.022, 0.4624], ["H", "2a", 0.1184, 0.7318, 0.5277], ["H", "2a", 0.1741, 0.7621, 0.9849], ["H", "2a", 0.2214, 0.9228, 0.2159], ["H", "2a", 0.2343, 0.497, -0.0005], ["H", "2a", 0.2721, 0.3362, 0.373], ["H", "2a", 0.2854, 0.8637, 0.3645], ["H", "2a", 0.2785, 0.9414, 0.6258], ["H", "2a", 0.3081, 0.9572, 0.856], ["H", "2a", 0.438, 0.203, 0.6481], ["H", "2a", 0.4779, 0.5245, 0.7096], ["O", "2a", 0.0749, 0.6405, 0.1605], ["O", "2a", 0.1553, 0.581, 0.3492], ["O", "2a", 0.283, 0.3424, 0.8208], ["O", "2a", 0.4301, 0.0417, 0.0769], ["O", "2a", 0.4931, 0.6889, 0.1375], ["N", "2a", 0.151, 0.5596, 0.2367], ["N", "2a", 0.353, 0.1959, 0.234], ["N", "2a", 0.3783, 0.2699, 0.8939]], "relaxed_in": "r²SCAN+rVV10", "starting_structure": "a measured one from the Crystallography Open Database"}, "ground_state": {"method": "r²SCAN+rVV10", "program": "dft", "energy_above_hull_meV_per_atom": 459, "magnetic_order": "none"}, "notes_on_the_results": {"notes": ["Every transition is moved up by 0.81 eV, which makes the least direct gap 3.07 eV, as in HSE06. That is also its band gap.", "The transition across r²SCAN+rVV10's least direct gap, at the zone-boundary point k = (0.5, 0, 0), is weak: its Kane energy 2|p|²/m is 0.06 eV, as a mean over polarisations. That is summed over the 2 transitions within about 0.03 eV of the lowest. The first transition at that point whose mean Kane energy is 1 eV or more lies 2.34 eV higher.", "Some polarisation reaches 1 per μm at 3.07 eV, and at 3.19 eV all of them do, a spread of 0.12 eV. The first polarisation lies at 39° from c and the last along b, 90° apart.", "Up to 10 eV, the mean ε₂, smoothed by 0.1 eV, has peaks of 3.6 at 4.0 eV, 4.9 at 6.0 eV, 2.2 at 7.4 eV and 1.9 at 8.0 eV.", "Sunlight (AM1.5G) offers 1.5 mA/cm² above the band gap of 3.07 eV, of which a film 500 nm thick on a mirror, with no reflection at its front, absorbs 1.3. With only the radiative loss of a perfect absorber with that gap, a film's efficiency would be 3.3%.", "The remaining notes are on the crystal's structure and ground state.", "Its volume ends 5% smaller than in the measured structure from which it began. The calculation leaves out thermal and zero-point expansion."]}, "run_times": {"this_property": ["HSE06 single point with band energies (74 atoms, 16 k-points, bands at 4 k-points): 61 s on 32 vCPUs (AMD EPYC).", "r²SCAN+rVV10 single point with independent-particle optics (74 atoms, 24 k-points, 12-point k-mesh for the optics, 296 bands, k·p interpolation between the k-points): 56 s on 16 vCPUs (AMD EPYC).", "r²SCAN+rVV10 single point with independent-particle optics (74 atoms, 24 k-points, 1 k-point for the optics, 95 empty bands): 67 s on 16 vCPUs (Intel Xeon).", "Together these used 65 vCPU-minutes."]}}